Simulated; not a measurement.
{"material": "amorphous La₂O₃", "defect": "As in place of La", "method": "These results are calculated by density functional theory, in the hybrid HSE06 unless a key names another functional. The film is modelled by 6 periodic cells, with no surface, which were chosen from 9 for a low energy and a wide gap. First the learned potential PET-MAD-S 1.6 quenched them from the melt at about 400 K/ps, with springs to keep hot anions from pairing. r²SCAN then aged each by keeping whichever of over 100 local disturbances lowered it, and r²SCAN+rVV10 relaxed it to zero stress. Plain r²SCAN then relaxed its atoms once more. Each site is a random La atom of a cell. The film only relaxes about the defect, and isn't melted or annealed with it, so an impurity that was there during growth may be bonded otherwise. Our plane-wave PAW DFT code relaxed each charge at fixed volume and spin, first in r²SCAN (500 eV) from distorted starts and from the neighbouring charges' structures, and then in HSE06 (450 eV) from the best of those, at Γ. Spin–orbit coupling and zero-point motion are left out. Charged cells have Kumagai and Oba's correction, and vertical levels that of Gake et al., both in our own code, with the film's dielectric constants from perturbation theory in r²SCAN, at Γ in one to three of its cells.", "known_error": "In our tests, mostly on vacancies, H and main-group guests in oxides and nitrides, a site's thermodynamic level in HSE06 moved by 0.05 eV in VASP at the same structures (root mean square), by 0.2 in a cell four times as large, and by 0.2 with 60% more starts, which moved a mean of six sites by 0.1. Most hardly moved, and a few by 1 eV or more. Those starts moved HSE06's vertical levels by 0.4 eV, and formation energies in both HSE06 and r²SCAN by 0.2, apart from two sites in Si₃N₄. Where we compared them, HSE06's gaps of such cells lay from about 1.5 eV under measured ones (SiO₂ and AlN) to about 1 over (Nb₂O₅), so whether a level near an edge is in a real film's gap isn't settled.", "check_against_measurements": "In HSE06, eleven vertical levels in amorphous oxides were 0.9 eV from measured absorption, photoemission and detrapping energies (root mean square), which misses our bar of 0.6, though an absorption also has the attraction that these leave out. The error in a change was 1.2 eV, against 2.1 for predicting none. HSE06's thermodynamic levels in two silicate glasses failed against redox potentials in melts: under 80% of pairs were in order, and changes were worse than predicting none. A melt compensates each charge and these cells don't, and the errors follow the defect's charge, by about 1 eV for each unit.", "definitions": "A level is the Fermi level at which two relaxed charges are equal in energy, whatever barrier lies between them. A vertical level keeps the atoms of its first charge, and has no attraction between electron and hole. Each method's edges are its own highest filled and lowest empty levels of the same cell with nothing added. They can be tail states, and they and the film's own traps can lie on the miscoordinated atoms that a fast quench leaves. U is the level at which a charge gains an electron less that at which it loses one. It is given only at sites where every carrier is on or beside the defect, and the spin on the As changes in both steps with no bond between anions made or broken, so its mean needn't be the difference of the mean levels. A carrier counts as spread if under about half of it lies in a sphere of 15 atoms' volume. So small a cell can't hold a shallow, hydrogen-like state. A state with no unpaired electron is spin-restricted. Each method has its own state of each charge, which is the lowest that it found, except that one with a spread carrier has to be 0.7 eV lower to count, and one with a carrier trapped elsewhere 0.5 eV. Charges that weren't tried can be lower, as the film itself can trap further carriers. A bond is any contact within 0.45 Å of the covalent radii's sum that no third atom bridges at over 80°. Formation energies have the Fermi level at the method's own valence edge, and exchange atoms with black As and double hcp La. They leave out what the glass itself gained, where undoing the defect shows a gain. If the As held all the change, its formal valence would be the charge plus 3. An atom's spin or share is that in its Voronoi cell.", "charges_tried": ["+2", "+1", "0", "−1"], "site": "2 of 6", "place_angstrom": [11.72, 5.11, 2.46], "bonds_of_the_La_that_was_there_in_r2scan": "O at 2.37, O at 2.42, O at 2.48, O at 2.54, O at 2.68, O at 2.69, O at 3.04 Å", "the_host_cells_atoms_by_number_of_bonds_in_r2scan": {"La": {"5": 3, "6": 22, "7": 17}, "O": {"3": 2, "4": 45, "5": 16}}, "structure_before_relaxing_made_from_the_r2scan_host": {"lattice_angstrom": [[12.335, 0.01, 0.877], [-0.002, 11.913, -0.196], [0.878, -0.191, 12.396]], "positions_angstrom": {"La1": [-0.55, 11.29, 6.89], "La2": [0.9, 1.71, 1.1], "La3": [11.91, 8.24, 10.0], "La4": [2.47, 1.95, 6.88], "La5": [9.35, 4.81, 5.57], "La6": [5.28, 7.83, 4.28], "La7": [2.35, 6.82, 10.93], "La8": [1.89, 8.21, 2.51], "La9": [5.73, 7.85, 12.79], "La10": [8.53, 6.84, 8.87], "La11": [2.26, 8.27, 6.53], "La12": [7.99, 1.18, 5.45], "La13": [11.58, 1.24, 11.37], "La14": [8.39, 9.95, 6.96], "La15": [6.01, 4.24, 5.28], "La16": [12.45, 4.73, 8.74], "La17": [10.78, 10.87, 4.15], "La18": [6.68, 4.96, 1.93], "La19": [8.9, 7.6, 3.57], "La20": [12.09, 2.6, 5.4], "La21": [7.6, 1.67, 12.26], "La22": [9.28, 2.29, 2.24], "La23": [8.81, 10.61, 10.52], "La24": [4.78, 1.64, 3.23], "La25": [5.71, 0.94, 9.25], "La26": [4.99, 11.0, 5.89], "La27": [4.18, 5.23, 8.03], "La28": [11.47, 10.15, 0.89], "La29": [1.86, 11.37, 3.78], "La30": [7.36, 10.86, 2.18], "La31": [6.46, 4.61, 10.71], "La32": [4.02, 11.33, 0.02], "La33": [5.31, 8.68, 8.92], "La34": [8.42, 8.11, 0.33], "La35": [2.36, 10.85, 9.66], "La36": [3.16, 4.82, 1.18], "La37": [2.68, 2.66, 10.33], "La38": [10.42, 4.86, 11.69], "La39": [9.26, 2.66, 8.71], "La40": [11.43, 7.8, 6.16], "La41": [2.6, 4.99, 4.57], "O42": [13.7, 0.99, 9.83], "O43": [10.68, 9.62, 11.58], "O44": [9.04, 0.3, 3.48], "O45": [5.75, 0.48, 1.49], "O46": [4.12, 3.51, 6.28], "O47": [9.9, 0.02, 6.37], "O48": [3.83, 12.54, 10.68], "O49": [4.22, 10.81, 8.15], "O50": [10.41, 9.34, 8.23], "O51": [6.82, 8.51, 2.63], "O52": [7.16, 2.91, 3.63], "O53": [9.44, 6.22, 1.58], "O54": [1.07, 9.84, 7.94], "O55": [4.53, 5.93, 11.65], "O56": [6.68, -0.18, 10.95], "O57": [13.6, 3.72, 6.82], "O58": [6.92, 11.98, 7.09], "O59": [12.28, 0.83, 3.84], "O60": [8.77, 4.7, 9.81], "O61": [4.46, 9.42, 14.0], "O62": [2.85, 0.79, 2.04], "O63": [1.49, 7.08, 4.57], "O64": [8.97, 3.46, 13.06], "O65": [13.6, 8.9, 11.7], "O66": [9.36, 6.72, 6.78], "O67": [0.82, 0.82, 5.74], "O68": [2.44, 3.52, 12.39], "O69": [7.61, 9.08, 9.07], "O70": [3.99, 6.8, 2.36], "O71": [4.2, 6.32, 5.82], "O72": [7.81, 3.28, 6.62], "O73": [9.55, 9.46, 2.18], "O74": [2.21, 4.11, 8.59], "O75": [9.97, 7.04, 10.69], "O76": [10.15, 0.45, 9.63], "O77": [0.04, 12.14, -0.8], "O78": [4.74, 3.26, 9.47], "O79": [6.17, 6.3, 8.95], "O80": [8.75, 0.69, 0.34], "O81": [6.63, 6.41, 0.06], "O82": [4.5, 4.07, 3.35], "O83": [7.11, 6.02, 4.21], "O84": [11.06, 3.02, 0.91], "O85": [7.36, 2.37, 10.06], "O86": [0.24, 6.95, 7.19], "O87": [5.2, 3.7, 0.49], "O88": [6.73, 9.67, 0.01], "O89": [1.15, 6.62, 0.94], "O90": [3.41, 9.48, 4.81], "O91": [10.41, 3.51, 3.92], "O92": [3.61, 9.33, -1.38], "O93": [6.29, -0.03, 4.3], "O94": [11.18, 3.22, 10.17], "O95": [3.25, 7.37, 8.6], "O96": [12.62, 5.98, 11.01], "O97": [12.51, -1.95, 6.03], "O98": [9.59, 9.13, 5.15], "O99": [1.11, 3.88, 2.87], "O100": [6.24, 9.04, 6.2], "O101": [10.73, 3.74, 7.1], "O102": [12.7, 9.93, 2.89], "O103": [10.87, 6.38, 4.28], "O104": [3.54, 0.73, 5.07], "As105": [11.72, 5.11, 2.46]}}, "gap_in_hse06_ev": 4.82, "gap_in_r2scan_ev": 3.8, "levels": [{"charges": "+2/+1", "above_valence_edge_in_hse06_ev": 3.43, "below_conduction_edge_in_hse06_ev": 1.39, "above_valence_edge_in_r2scan_ev": 2.43}, {"charges": "+1/0", "above_valence_edge_in_hse06_ev": 0.75, "below_conduction_edge_in_hse06_ev": 4.08, "above_valence_edge_in_r2scan_ev": 0.03}, {"charges": "0/−1", "above_valence_edge_in_hse06_ev": 3.97, "below_conduction_edge_in_hse06_ev": 0.85, "above_valence_edge_in_r2scan_ev": 3.11}, {"charges": "+2/0", "above_valence_edge_in_hse06_ev": 2.09, "below_conduction_edge_in_hse06_ev": 2.74, "above_valence_edge_in_r2scan_ev": 1.23}], "vertical_levels": [{"from_charge": "+1", "to_charge": "+2", "above_valence_edge_in_hse06_ev": 0.52, "below_conduction_edge_in_hse06_ev": 4.3}, {"from_charge": "+1", "to_charge": "0", "above_valence_edge_in_hse06_ev": 3.46, "below_conduction_edge_in_hse06_ev": 1.36}, {"from_charge": "−1", "to_charge": "0", "above_valence_edge_in_hse06_ev": 1.02, "below_conduction_edge_in_hse06_ev": 3.81}], "u_by_charge_in_hse06_ev": {"+1": -2.68, "0": 3.22}, "states_in_hse06": [{"charge": "+2", "unpaired_electrons": 0, "lowest_of_the_charges_tried_at_fermi_levels": "below 2.09 eV", "formation_energy_in_r2scan_ev": 2.06, "correction_included_in_hse06_ev": 0.06, "bonds_of_the_added_As": "O at 1.66, O at 1.69, O at 1.70, O at 1.71 Å", "unpaired_electrons_tried_in_either_method": [0], "starts": {"HSE06": 1, "r²SCAN": 19}, "largest_force_ev_per_angstrom": 0.049, "relaxed_positions_of_atoms_that_moved_over_0.15_angstrom": {"La1": [-0.1, 11.24, 6.98], "La2": [1.22, 1.51, 1.24], "La4": [2.73, 1.84, 6.64], "La5": [9.36, 4.97, 5.61], "La6": [4.69, 7.71, 4.13], "La7": [2.17, 6.47, 10.82], "La8": [1.25, 7.86, 2.21], "La9": [5.49, 7.9, 13.05], "La10": [8.66, 7.14, 8.87], "La11": [2.31, 7.92, 6.72], "La12": [7.81, 1.42, 5.26], "La13": [11.63, 0.92, 11.13], "La14": [8.86, 10.74, 7.36], "La15": [5.92, 4.45, 5.52], "La17": [10.79, 11.11, 4.13], "La18": [6.73, 4.98, 2.16], "La19": [8.15, 8.11, 4.37], "La20": [11.9, 2.3, 5.66], "La21": [7.73, 1.82, 12.27], "La22": [9.8, 2.26, 2.04], "La23": [8.87, 10.48, 10.78], "La24": [4.54, 1.66, 3.33], "La26": [5.23, 10.81, 5.92], "La27": [4.25, 5.15, 8.39], "La29": [2.17, 10.78, 3.83], "La30": [7.42, 11.19, 2.12], "La31": [6.78, 4.81, 10.79], "La32": [4.28, 11.46, -0.09], "La33": [5.41, 8.69, 9.17], "La34": [8.1, 8.01, 0.69], "La35": [2.46, 10.73, 9.74], "La36": [3.25, 4.58, 0.87], "La37": [2.61, 2.53, 10.18], "La38": [10.71, 4.53, 11.71], "La40": [11.37, 8.05, 6.24], "La41": [2.55, 4.8, 4.42], "O42": [13.7, 0.73, 9.69], "O43": [11.29, 10.45, 11.07], "O44": [9.0, 0.54, 3.46], "O45": [5.77, 0.74, 1.47], "O46": [4.07, 3.16, 5.26], "O47": [10.14, 0.71, 6.25], "O49": [4.5, 10.68, 8.27], "O50": [10.66, 9.32, 8.13], "O51": [6.52, 8.03, 2.59], "O52": [6.62, 3.07, 3.8], "O54": [1.27, 9.67, 7.99], "O55": [4.36, 4.9, 10.72], "O56": [6.86, -0.06, 11.0], "O58": [7.0, 12.2, 6.99], "O59": [11.71, 1.37, 3.5], "O60": [9.05, 5.01, 9.92], "O61": [4.25, 8.7, 14.85], "O62": [2.95, 0.22, 2.1], "O63": [1.5, 7.01, 4.33], "O64": [9.14, 3.48, 13.25], "O65": [13.57, 8.68, 11.82], "O66": [9.26, 6.94, 6.62], "O67": [0.9, 0.7, 5.58], "O68": [2.58, 3.07, 12.3], "O69": [7.67, 9.35, 8.92], "O70": [2.54, 6.87, 0.53], "O71": [3.99, 6.1, 6.04], "O72": [7.82, 3.51, 6.58], "O73": [9.31, 9.59, 2.09], "O74": [2.11, 4.52, 8.95], "O75": [9.6, 8.1, 10.86], "O76": [9.85, 0.31, 9.3], "O77": [0.22, 12.06, -0.8], "O78": [4.25, 2.59, 8.43], "O79": [6.39, 6.45, 9.03], "O81": [6.32, 6.5, 0.17], "O82": [4.47, 5.56, 2.99], "O83": [7.42, 5.82, 4.42], "O84": [11.0, 2.84, 0.25], "O85": [7.3, 2.62, 10.0], "O87": [5.37, 3.76, 0.55], "O88": [6.59, 9.79, 0.24], "O89": [-0.18, 6.11, 1.06], "O90": [3.41, 9.37, 5.31], "O91": [10.51, 4.33, 3.43], "O92": [3.79, 9.39, -1.14], "O94": [11.16, 3.04, 9.93], "O95": [3.35, 7.31, 8.84], "O96": [12.26, 6.06, 10.89], "O98": [9.53, 9.68, 5.4], "O99": [2.47, 3.17, 2.69], "O100": [6.33, 8.82, 5.49], "O103": [10.59, 6.91, 4.05], "O104": [3.64, 0.33, 5.12], "As105": [10.71, 5.87, 2.72]}}, {"charge": "+1", "unpaired_electrons": 1, "carriers": "on or beside the defect", "formation_energy_in_r2scan_ev": 4.49, "correction_included_in_hse06_ev": -0.04, "bonds_of_the_added_As": "O at 1.75, O at 1.75, O at 1.80, O at 2.02 Å", "atoms_with_most_spin": [{"atom": "As105", "spin": 0.34}, {"atom": "O91", "spin": 0.26, "from_the_added_atom_angstrom": 2.0, "bonds": "As at 2.02, La at 2.37, La at 2.47, La at 2.81 Å"}, {"atom": "O89", "spin": 0.23, "from_the_added_atom_angstrom": 1.8, "bonds": "As at 1.80, La at 2.49, La at 2.80 Å"}], "other_minima": [{"uncorrected_energy_over_this_in_hse06_ev": 0.22, "unpaired_electrons": 1}], "unpaired_electrons_tried_in_either_method": [1], "starts": {"HSE06": 2, "r²SCAN": 31}, "largest_force_ev_per_angstrom": 0.034, "relaxed_positions_of_atoms_that_moved_over_0.15_angstrom": {"La1": [-0.31, 11.39, 6.86], "La2": [1.11, 1.33, 1.12], "La3": [11.79, 8.38, 9.97], "La4": [2.64, 1.85, 6.59], "La5": [9.32, 4.95, 5.63], "La6": [4.95, 7.68, 4.25], "La7": [1.97, 6.5, 10.89], "La8": [1.2, 7.83, 2.25], "La9": [5.45, 7.81, 13.17], "La11": [2.28, 8.06, 6.77], "La12": [7.92, 1.32, 5.39], "La13": [11.56, 0.87, 11.23], "La14": [8.61, 10.23, 7.0], "La15": [5.93, 4.32, 5.65], "La17": [10.96, 11.24, 4.3], "La18": [6.69, 4.95, 2.21], "La19": [8.39, 8.01, 4.03], "La20": [12.24, 2.77, 5.24], "La22": [9.71, 2.27, 2.16], "La23": [8.8, 10.46, 10.62], "La24": [4.7, 1.56, 3.39], "La26": [5.23, 10.81, 5.95], "La27": [4.15, 5.19, 8.45], "La28": [11.37, 10.0, 0.85], "La29": [2.24, 10.71, 3.79], "La30": [7.49, 11.13, 2.1], "La31": [6.68, 4.69, 10.86], "La32": [4.25, 11.42, -0.07], "La33": [5.32, 8.65, 9.3], "La34": [8.05, 7.94, 0.52], "La36": [3.13, 4.52, 0.92], "La37": [2.59, 2.56, 10.17], "La38": [10.67, 4.48, 11.74], "La40": [11.44, 8.01, 6.19], "O42": [13.64, 0.79, 9.7], "O43": [11.14, 10.37, 11.21], "O44": [9.05, 0.44, 3.56], "O45": [5.79, 0.64, 1.48], "O46": [4.06, 3.13, 5.17], "O47": [9.94, 0.25, 6.43], "O49": [4.44, 10.59, 8.29], "O50": [10.57, 9.46, 8.06], "O51": [6.5, 8.01, 2.53], "O52": [6.69, 3.05, 3.86], "O53": [9.12, 6.2, 2.01], "O55": [4.3, 4.72, 10.8], "O57": [13.71, 3.75, 6.94], "O59": [11.68, 1.38, 3.42], "O60": [8.97, 4.89, 9.96], "O61": [4.24, 8.68, 14.91], "O62": [2.96, 0.29, 2.13], "O64": [9.06, 3.48, 13.22], "O65": [13.54, 8.71, 11.69], "O66": [9.33, 6.93, 6.7], "O67": [0.72, 0.88, 5.4], "O68": [2.54, 2.96, 12.35], "O69": [7.56, 9.19, 8.89], "O70": [2.44, 6.78, 0.59], "O71": [4.13, 6.13, 6.1], "O73": [9.22, 9.41, 1.98], "O74": [2.01, 4.58, 9.09], "O75": [9.52, 8.04, 10.7], "O76": [9.82, 0.48, 9.62], "O77": [0.15, 11.91, -0.79], "O78": [4.18, 2.59, 8.36], "O79": [6.26, 6.33, 9.1], "O80": [8.66, 0.63, 0.59], "O81": [6.25, 6.4, 0.17], "O82": [4.39, 5.65, 2.92], "O83": [7.17, 5.9, 4.54], "O84": [10.94, 2.81, 0.34], "O85": [7.23, 2.54, 10.02], "O87": [5.27, 3.64, 0.7], "O88": [6.61, 9.73, 0.19], "O89": [-0.54, 6.86, 0.75], "O90": [3.57, 9.29, 5.32], "O91": [10.35, 4.13, 3.66], "O92": [3.75, 9.33, -1.01], "O94": [11.19, 3.08, 9.98], "O95": [3.28, 7.34, 8.87], "O96": [12.12, 6.11, 10.89], "O98": [9.76, 9.45, 5.15], "O99": [1.75, 3.5, 2.93], "O100": [6.72, 9.06, 5.42], "O101": [10.79, 3.8, 6.97], "O103": [10.73, 6.73, 4.1], "O104": [3.61, 0.29, 5.16], "As105": [10.72, 5.82, 2.61]}}, {"charge": "0", "unpaired_electrons": 0, "carriers": "on or beside the defect", "lowest_of_the_charges_tried_at_fermi_levels": "above 2.09 eV and below 3.97 eV", "formation_energy_in_r2scan_ev": 4.52, "bonds_of_the_added_As": "O at 1.75, O at 1.77, O at 1.77 Å", "unpaired_electrons_tried_in_either_method": [0, 2], "starts": {"HSE06": 2, "r²SCAN": 41}, "largest_force_ev_per_angstrom": 0.016, "relaxed_positions_of_atoms_that_moved_over_0.15_angstrom": {"La1": [-0.14, 11.27, 6.92], "La2": [1.27, 1.39, 1.17], "La4": [2.66, 1.86, 6.62], "La5": [9.31, 4.96, 5.59], "La6": [4.81, 7.73, 4.18], "La7": [2.11, 6.55, 10.86], "La8": [1.23, 7.91, 2.3], "La9": [5.45, 7.85, 13.11], "La10": [8.62, 7.11, 8.84], "La11": [2.29, 7.97, 6.69], "La12": [7.97, 1.55, 5.21], "La13": [11.59, 0.84, 11.22], "La14": [8.82, 10.66, 7.26], "La15": [5.89, 4.45, 5.62], "La17": [10.87, 11.1, 4.13], "La18": [6.75, 5.04, 2.2], "La19": [8.28, 8.09, 4.18], "La20": [11.78, 2.35, 5.61], "La21": [7.76, 1.85, 12.29], "La22": [9.88, 2.28, 2.17], "La23": [8.84, 10.5, 10.73], "La24": [4.59, 1.7, 3.35], "La26": [5.32, 10.89, 5.9], "La27": [4.18, 5.17, 8.43], "La28": [11.44, 9.97, 0.84], "La29": [2.22, 10.82, 3.86], "La30": [7.44, 11.21, 2.12], "La31": [6.75, 4.82, 10.79], "La32": [4.34, 11.43, -0.08], "La33": [5.37, 8.69, 9.19], "La34": [8.06, 8.04, 0.61], "La35": [2.42, 10.73, 9.74], "La36": [3.25, 4.57, 0.87], "La37": [2.53, 2.52, 10.18], "La38": [10.72, 4.47, 11.74], "La40": [11.37, 8.0, 6.22], "La41": [2.55, 4.82, 4.41], "O42": [13.65, 0.74, 9.71], "O43": [11.21, 10.37, 11.19], "O44": [9.08, 0.45, 3.44], "O45": [5.79, 0.78, 1.47], "O46": [4.02, 3.2, 5.29], "O47": [10.22, 0.58, 6.29], "O49": [4.54, 10.69, 8.28], "O50": [10.66, 9.37, 8.1], "O51": [6.49, 8.03, 2.53], "O52": [6.54, 3.15, 3.84], "O53": [9.11, 6.35, 1.94], "O54": [1.24, 9.71, 7.95], "O55": [4.34, 4.98, 10.75], "O56": [6.85, -0.03, 11.0], "O58": [7.07, 12.26, 7.0], "O59": [11.84, 1.31, 3.46], "O60": [9.03, 4.98, 9.96], "O61": [4.26, 8.7, 14.89], "O62": [3.02, 0.2, 2.11], "O63": [1.45, 6.99, 4.42], "O64": [9.19, 3.5, 13.33], "O65": [13.64, 8.75, 11.66], "O66": [9.28, 7.01, 6.66], "O67": [0.91, 0.69, 5.53], "O68": [2.57, 3.06, 12.3], "O69": [7.63, 9.34, 8.88], "O70": [2.38, 6.82, 0.61], "O71": [4.0, 6.13, 6.04], "O72": [7.76, 3.53, 6.69], "O73": [9.26, 9.55, 2.11], "O74": [2.06, 4.52, 8.99], "O75": [9.55, 8.1, 10.77], "O76": [9.82, 0.27, 9.35], "O77": [0.2, 11.94, -0.8], "O78": [4.19, 2.59, 8.45], "O79": [6.34, 6.43, 8.99], "O81": [6.29, 6.51, 0.14], "O82": [4.4, 5.67, 2.91], "O83": [7.24, 5.92, 4.5], "O84": [11.06, 2.81, 0.26], "O85": [7.26, 2.63, 10.03], "O87": [5.4, 3.79, 0.56], "O88": [6.51, 9.82, 0.23], "O89": [-0.66, 7.35, 0.75], "O90": [3.5, 9.39, 5.33], "O91": [9.83, 3.15, 4.34], "O92": [3.77, 9.35, -1.11], "O93": [6.35, 0.13, 4.26], "O94": [11.13, 3.02, 9.98], "O95": [3.33, 7.34, 8.82], "O96": [12.22, 6.08, 10.94], "O98": [9.62, 9.62, 5.33], "O99": [2.51, 3.2, 2.69], "O100": [6.5, 8.99, 5.35], "O102": [12.69, 10.09, 2.89], "O103": [10.68, 6.73, 4.08], "O104": [3.68, 0.38, 5.15], "As105": [10.78, 6.08, 2.43]}}, {"charge": "−1", "unpaired_electrons": 1, "carriers": "on or beside the defect", "lowest_of_the_charges_tried_at_fermi_levels": "above 3.97 eV", "formation_energy_in_r2scan_ev": 7.63, "correction_included_in_hse06_ev": 0.16, "bonds_of_the_added_As": "O at 1.73, O at 1.79, La at 3.58 Å", "atoms_with_most_spin": [{"atom": "As105", "spin": 0.59}, {"atom": "O89", "spin": 0.14, "from_the_added_atom_angstrom": 1.7, "bonds": "As at 1.73, La at 2.62, La at 2.79, La at 3.07 Å"}], "other_minima": [{"uncorrected_energy_over_this_in_hse06_ev": 0.24, "unpaired_electrons": 1, "carriers": "some trapped elsewhere in the film"}], "unpaired_electrons_tried_in_either_method": [1], "starts": {"HSE06": 2, "r²SCAN": 37}, "largest_force_ev_per_angstrom": 0.028, "relaxed_positions_of_atoms_that_moved_over_0.15_angstrom": {"La1": [-0.36, 11.22, 6.96], "La2": [1.3, 1.51, 1.21], "La4": [2.56, 1.87, 6.68], "La5": [9.19, 4.86, 5.66], "La6": [5.04, 7.72, 4.29], "La7": [2.04, 6.52, 10.89], "La8": [1.07, 7.82, 2.26], "La9": [5.23, 8.1, 13.17], "La10": [8.64, 7.2, 9.01], "La11": [2.3, 7.98, 6.68], "La12": [7.96, 1.41, 5.2], "La13": [11.71, 1.15, 11.18], "La14": [8.48, 10.15, 6.86], "La15": [5.83, 4.36, 5.59], "La16": [12.29, 4.73, 8.76], "La17": [10.93, 11.02, 4.2], "La18": [6.73, 4.92, 2.2], "La19": [8.6, 7.82, 3.53], "La20": [11.76, 2.31, 5.65], "La21": [7.86, 1.83, 12.28], "La22": [9.87, 2.12, 2.22], "La23": [9.04, 10.69, 10.55], "La24": [4.56, 1.65, 3.34], "La25": [5.81, 1.01, 9.12], "La26": [5.21, 10.94, 5.95], "La27": [4.18, 5.26, 8.4], "La28": [11.24, 10.24, 0.68], "La29": [2.21, 10.74, 3.86], "La31": [6.65, 4.86, 10.88], "La32": [4.38, 11.54, -0.19], "La33": [5.32, 8.77, 9.22], "La34": [7.73, 7.87, 0.23], "La36": [3.31, 4.67, 0.94], "La38": [10.74, 4.72, 12.18], "La39": [9.23, 2.45, 8.6], "La41": [2.51, 4.84, 4.43], "O43": [11.57, 10.63, 10.77], "O45": [5.88, 0.73, 1.46], "O46": [3.96, 3.17, 5.3], "O47": [10.13, 0.42, 6.28], "O48": [4.03, 12.62, 10.62], "O49": [4.49, 10.79, 8.3], "O50": [10.5, 9.33, 7.98], "O51": [6.47, 8.5, 2.64], "O52": [6.51, 3.08, 3.88], "O53": [8.59, 6.31, 1.66], "O54": [1.29, 9.75, 7.91], "O55": [4.22, 4.86, 10.73], "O56": [6.96, 0.05, 10.89], "O57": [13.48, 3.61, 6.85], "O58": [7.11, 12.15, 7.01], "O59": [11.86, 1.22, 3.5], "O60": [8.81, 5.76, 10.9], "O61": [4.04, 8.67, 15.02], "O62": [3.01, 0.16, 2.07], "O63": [1.32, 6.97, 4.44], "O64": [9.19, 3.33, 13.49], "O65": [13.49, 8.72, 11.79], "O66": [9.57, 6.61, 7.05], "O67": [0.79, 0.68, 5.66], "O68": [2.61, 3.18, 12.39], "O69": [7.61, 9.32, 8.9], "O70": [2.39, 6.9, 0.58], "O71": [3.99, 6.16, 6.09], "O72": [7.67, 3.39, 6.69], "O73": [9.16, 9.35, 1.69], "O74": [2.03, 4.55, 8.92], "O75": [9.71, 8.46, 10.76], "O76": [10.06, 0.46, 9.37], "O77": [0.24, 12.1, -0.76], "O78": [4.31, 2.7, 8.38], "O79": [6.32, 6.48, 9.08], "O80": [8.89, 0.56, 0.27], "O81": [5.69, 6.51, 0.35], "O82": [4.42, 5.65, 3.13], "O83": [7.2, 5.99, 4.46], "O84": [11.08, 2.96, 0.44], "O85": [7.38, 2.75, 10.03], "O87": [5.39, 3.68, 0.56], "O88": [6.27, 9.82, 0.11], "O89": [-0.47, 6.35, 0.72], "O90": [3.58, 9.35, 5.32], "O91": [9.74, 3.0, 4.42], "O92": [3.55, 9.55, -1.17], "O94": [10.84, 3.3, 10.15], "O95": [3.31, 7.39, 8.85], "O96": [12.18, 6.11, 10.9], "O98": [9.7, 9.22, 5.04], "O99": [2.58, 3.18, 2.69], "O100": [6.63, 9.12, 5.75], "O101": [10.62, 3.71, 7.2], "O102": [12.43, 9.88, 2.74], "O103": [10.71, 6.37, 4.09], "O104": [3.56, 0.37, 5.13], "As105": [11.43, 5.27, 2.87]}}]}